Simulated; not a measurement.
{"series": "Core levels after adsorption of Ti(NMe2)4 on metals with adsorbed O", "what_changes": "the metal, with its usual cover of O", "about": "These values are gathered from the members' own records, and the series may have further members that aren't given here. A pair of members is compared in the methods that have both. The methods disagree on it if two put it in opposite orders, each by more than any stated margin, and it's otherwise too close to tell if one is within that margin. Signs are counted likewise. A percentage is null where the mean size is within the margin. Agreement between methods doesn't show that they're right.", "quantities": [{"quantity": "Ti 2p3/2 binding energy from the Fermi level, in eV", "methods_and_checks": ["Plane-wave PAW DFT in VASP 6.6.1, as the difference of total energies with and without a core hole, corrected on a surface for the hole's periodic images. Each functional takes the same structure, which r²SCAN+rVV10 in our DFT code relaxed, mostly from a learned potential's proposal. Each element's binding energies are tied to one measured line, so the functionals' agreement on their size shows little, and it's their changes between members that test them. The runs have a frozen core, and on our test molecules r²SCAN's 2p shifts of Al, Si, P and S were on average 6 to 7% larger than all-electron PySCF's, by up to 0.6 eV, and some metals' were off by as large a share or more. A small shift whose initial- and final-state parts nearly cancel can be off by a larger one. A member with unlike atoms of an element gives the sort that its note names. Unless the quantity names an element, that atom can be of another element from one member to the next, as the one that binds comes first. Outside metals each face has its own zero, its vacuum level, so a change of binding energy between faces includes that of their potentials, and spectra wouldn't show it as it stands. Members can differ in their site and coverage, and their own records have the known errors."], "members": [{"member": "Mo(110), with half a layer of O in threefold hollows (2×1)", "note": "2p3/2 of Ti in Ti(NMe2)4, bonded to 4 N, and to 2 O of the surface; its own record has a doubt; its sort is unchecked against measurements. The runs have no spin, and for such a Ti cases with and without spin compare poorly.", "RPBE": 455.43, "PBEsol": 455.35}, {"member": "Ru(0001), with a quarter layer of O in hcp hollows (2×2)", "note": "2p3/2 of Ti in Ti(NMe2)4, bonded to 4 N, and to O of the surface; its own record has a doubt; its sort is unchecked against measurements. The runs have no spin, and for such a Ti cases with and without spin compare poorly.", "RPBE": 455.35, "PBEsol": 455.26}, {"member": "Ir(111), with a quarter layer of O in fcc hollows (2×2)", "note": "2p3/2 of Ti in Ti(NMe2)4, bonded to 4 N, and to O of the surface; its own record has a doubt; its sort is unchecked against measurements. The runs have no spin, and for such a Ti cases with and without spin compare poorly.", "RPBE": 455.18, "PBEsol": 455.09}]}, {"quantity": "shift from free Ti(NMe2)4's Ti bonded to 4 N, in eV", "methods_and_checks": ["Plane-wave PAW DFT in VASP 6.6.1, as the difference of total energies with and without a core hole, corrected on a surface for the hole's periodic images. Each functional takes the same structure, which r²SCAN+rVV10 in our DFT code relaxed, mostly from a learned potential's proposal. Each element's binding energies are tied to one measured line, so the functionals' agreement on their size shows little, and it's their changes between members that test them. The runs have a frozen core, and on our test molecules r²SCAN's 2p shifts of Al, Si, P and S were on average 6 to 7% larger than all-electron PySCF's, by up to 0.6 eV, and some metals' were off by as large a share or more. A small shift whose initial- and final-state parts nearly cancel can be off by a larger one. A member with unlike atoms of an element gives the sort that its note names. Unless the quantity names an element, that atom can be of another element from one member to the next, as the one that binds comes first. Outside metals each face has its own zero, its vacuum level, so a change of binding energy between faces includes that of their potentials, and spectra wouldn't show it as it stands. Members can differ in their site and coverage, and their own records have the known errors."], "members": [{"member": "Mo(110), with half a layer of O in threefold hollows (2×1)", "note": "2p3/2 of Ti in Ti(NMe2)4, bonded to 4 N, and to 2 O of the surface; counted from free Ti(NMe2)4's Ti bonded to 4 N; its own record has a doubt; its sort is unchecked against measurements. The runs have no spin, and for such a Ti cases with and without spin compare poorly.", "RPBE": -0.07, "PBEsol": 0.2}, {"member": "Ru(0001), with a quarter layer of O in hcp hollows (2×2)", "note": "2p3/2 of Ti in Ti(NMe2)4, bonded to 4 N, and to O of the surface; counted from free Ti(NMe2)4's Ti bonded to 4 N; its own record has a doubt; its sort is unchecked against measurements. The runs have no spin, and for such a Ti cases with and without spin compare poorly.", "RPBE": -0.02, "PBEsol": 0.26}, {"member": "Ir(111), with a quarter layer of O in fcc hollows (2×2)", "note": "2p3/2 of Ti in Ti(NMe2)4, bonded to 4 N, and to O of the surface; counted from free Ti(NMe2)4's Ti bonded to 4 N; its own record has a doubt; its sort is unchecked against measurements. The runs have no spin, and for such a Ti cases with and without spin compare poorly.", "RPBE": 0.26, "PBEsol": 0.52}]}, {"quantity": "N 1s binding energy from the Fermi level, in eV", "methods_and_checks": ["Plane-wave PAW DFT in VASP 6.6.1, as the difference of total energies with and without a core hole, corrected on a surface for the hole's periodic images. Each functional takes the same structure, which r²SCAN+rVV10 in our DFT code relaxed, mostly from a learned potential's proposal. Each element's binding energies are tied to one measured line, so the functionals' agreement on their size shows little, and it's their changes between members that test them. The runs have a frozen core, and on our test molecules r²SCAN's 2p shifts of Al, Si, P and S were on average 6 to 7% larger than all-electron PySCF's, by up to 0.6 eV, and some metals' were off by as large a share or more. A small shift whose initial- and final-state parts nearly cancel can be off by a larger one. A member with unlike atoms of an element gives the sort that its note names. Unless the quantity names an element, that atom can be of another element from one member to the next, as the one that binds comes first. Outside metals each face has its own zero, its vacuum level, so a change of binding energy between faces includes that of their potentials, and spectra wouldn't show it as it stands. Members can differ in their site and coverage, and their own records have the known errors."], "members": [{"member": "Mo(110), with half a layer of O in threefold hollows (2×1)", "note": "1s of N in Ti(NMe2)4, bonded to 2 C and Ti, and to Mo of the surface; its sort is unchecked against measurements", "r²SCAN": 397.81, "RPBE": 397.86, "PBEsol": 398.01}, {"member": "Ru(0001), with a quarter layer of O in hcp hollows (2×2)", "note": "1s of N in Ti(NMe2)4, bonded to 2 C and Ti, and to Ru of the surface; its sort is unchecked against measurements", "r²SCAN": 398.03, "RPBE": 398.07, "PBEsol": 398.22}, {"member": "Ir(111), with a quarter layer of O in fcc hollows (2×2)", "note": "1s of N in Ti(NMe2)4, bonded to 2 C and Ti, and to Ir of the surface; its own record has a doubt; its sort is unchecked against measurements", "r²SCAN": 397.68, "RPBE": 397.78, "PBEsol": 397.94}], "agreement": {"all methods": {"on_each_member's_sign": {"agree": 3, "disagree": 0}, "on_each_pair's_order": {"agree": 2, "disagree": 0, "too_close_to_tell": 1}}, "RPBE against r²SCAN": {"on_each_member's_sign": {"agree": 3, "disagree": 0}, "on_each_pair's_order": {"agree": 2, "disagree": 0, "too_close_to_tell": 1}, "mean_difference": 0.0633, "mean_absolute_difference_as_percent_of_the_mean_size": 0.0, "mean_absolute_difference_in_changes_between_members_as_percent_of_their_mean_size": 17.1}, "PBEsol against r²SCAN": {"on_each_member's_sign": {"agree": 3, "disagree": 0}, "on_each_pair's_order": {"agree": 2, "disagree": 0, "too_close_to_tell": 1}, "mean_difference": 0.217, "mean_absolute_difference_in_changes_between_members_as_percent_of_their_mean_size": 20.0}}}, {"quantity": "shift from free Ti(NMe2)4's N bonded to 2 C and Ti, in eV", "methods_and_checks": ["Plane-wave PAW DFT in VASP 6.6.1, as the difference of total energies with and without a core hole, corrected on a surface for the hole's periodic images. Each functional takes the same structure, which r²SCAN+rVV10 in our DFT code relaxed, mostly from a learned potential's proposal. Each element's binding energies are tied to one measured line, so the functionals' agreement on their size shows little, and it's their changes between members that test them. The runs have a frozen core, and on our test molecules r²SCAN's 2p shifts of Al, Si, P and S were on average 6 to 7% larger than all-electron PySCF's, by up to 0.6 eV, and some metals' were off by as large a share or more. A small shift whose initial- and final-state parts nearly cancel can be off by a larger one. A member with unlike atoms of an element gives the sort that its note names. Unless the quantity names an element, that atom can be of another element from one member to the next, as the one that binds comes first. Outside metals each face has its own zero, its vacuum level, so a change of binding energy between faces includes that of their potentials, and spectra wouldn't show it as it stands. Members can differ in their site and coverage, and their own records have the known errors."], "members": [{"member": "Mo(110), with half a layer of O in threefold hollows (2×1)", "note": "1s of N in Ti(NMe2)4, bonded to 2 C and Ti, and to Mo of the surface; counted from free Ti(NMe2)4's N bonded to 2 C and Ti; its sort is unchecked against measurements", "r²SCAN": 0.07, "RPBE": 0.0, "PBEsol": 0.17}, {"member": "Ru(0001), with a quarter layer of O in hcp hollows (2×2)", "note": "1s of N in Ti(NMe2)4, bonded to 2 C and Ti, and to Ru of the surface; counted from free Ti(NMe2)4's N bonded to 2 C and Ti; its sort is unchecked against measurements", "r²SCAN": 0.4, "RPBE": 0.32, "PBEsol": 0.52}, {"member": "Ir(111), with a quarter layer of O in fcc hollows (2×2)", "note": "1s of N in Ti(NMe2)4, bonded to 2 C and Ti, and to Ir of the surface; counted from free Ti(NMe2)4's N bonded to 2 C and Ti; its own record has a doubt; its sort is unchecked against measurements", "r²SCAN": 0.55, "RPBE": 0.48, "PBEsol": 0.68}], "agreement": {"all methods": {"on_each_member's_sign": {"agree": 2, "disagree": 0, "too_close_to_tell": 1}, "on_each_pair's_order": {"agree": 3, "disagree": 0}}, "RPBE against r²SCAN": {"on_each_member's_sign": {"agree": 2, "disagree": 0, "too_close_to_tell": 1}, "on_each_pair's_order": {"agree": 3, "disagree": 0}, "mean_difference": -0.0733, "mean_absolute_difference_as_percent_of_the_mean_size": 21.6, "mean_absolute_difference_in_changes_between_members_as_percent_of_their_mean_size": 2.1}, "PBEsol against r²SCAN": {"on_each_member's_sign": {"agree": 2, "disagree": 0, "too_close_to_tell": 1}, "on_each_pair's_order": {"agree": 3, "disagree": 0}, "mean_difference": 0.117, "mean_absolute_difference_as_percent_of_the_mean_size": 34.3, "mean_absolute_difference_in_changes_between_members_as_percent_of_their_mean_size": 6.2}}}, {"quantity": "C 1s binding energy from the Fermi level, in eV", "methods_and_checks": ["Plane-wave PAW DFT in VASP 6.6.1, as the difference of total energies with and without a core hole, corrected on a surface for the hole's periodic images. Each functional takes the same structure, which r²SCAN+rVV10 in our DFT code relaxed, mostly from a learned potential's proposal. Each element's binding energies are tied to one measured line, so the functionals' agreement on their size shows little, and it's their changes between members that test them. The runs have a frozen core, and on our test molecules r²SCAN's 2p shifts of Al, Si, P and S were on average 6 to 7% larger than all-electron PySCF's, by up to 0.6 eV, and some metals' were off by as large a share or more. A small shift whose initial- and final-state parts nearly cancel can be off by a larger one. A member with unlike atoms of an element gives the sort that its note names. Unless the quantity names an element, that atom can be of another element from one member to the next, as the one that binds comes first. Outside metals each face has its own zero, its vacuum level, so a change of binding energy between faces includes that of their potentials, and spectra wouldn't show it as it stands. Members can differ in their site and coverage, and their own records have the known errors."], "members": [{"member": "Mo(110), with half a layer of O in threefold hollows (2×1)", "note": "1s of C in Ti(NMe2)4, bonded to 3 H and N; its sort is unchecked against measurements", "r²SCAN": 285.08, "RPBE": 285.08, "PBEsol": 285.03}, {"member": "Ru(0001), with a quarter layer of O in hcp hollows (2×2)", "note": "1s of C in Ti(NMe2)4, bonded to 3 H and N; its sort is unchecked against measurements", "r²SCAN": 285.23, "RPBE": 285.18, "PBEsol": 285.13}, {"member": "Ir(111), with a quarter layer of O in fcc hollows (2×2)", "note": "1s of C in Ti(NMe2)4, bonded to 3 H and N; its own record has a doubt; its sort is unchecked against measurements", "r²SCAN": 284.52, "RPBE": 284.59, "PBEsol": 284.54}], "agreement": {"all methods": {"on_each_member's_sign": {"agree": 3, "disagree": 0}, "on_each_pair's_order": {"agree": 2, "disagree": 0, "too_close_to_tell": 1}}, "RPBE against r²SCAN": {"on_each_member's_sign": {"agree": 3, "disagree": 0}, "on_each_pair's_order": {"agree": 2, "disagree": 0, "too_close_to_tell": 1}, "mean_difference": 0.00667, "mean_absolute_difference_as_percent_of_the_mean_size": 0.0, "mean_absolute_difference_in_changes_between_members_as_percent_of_their_mean_size": 16.9}, "PBEsol against r²SCAN": {"on_each_member's_sign": {"agree": 3, "disagree": 0}, "on_each_pair's_order": {"agree": 2, "disagree": 0, "too_close_to_tell": 1}, "mean_difference": -0.0433, "mean_absolute_difference_as_percent_of_the_mean_size": 0.0, "mean_absolute_difference_in_changes_between_members_as_percent_of_their_mean_size": 16.9}}}, {"quantity": "shift from free Ti(NMe2)4's C bonded to 3 H and N, in eV", "methods_and_checks": ["Plane-wave PAW DFT in VASP 6.6.1, as the difference of total energies with and without a core hole, corrected on a surface for the hole's periodic images. Each functional takes the same structure, which r²SCAN+rVV10 in our DFT code relaxed, mostly from a learned potential's proposal. Each element's binding energies are tied to one measured line, so the functionals' agreement on their size shows little, and it's their changes between members that test them. The runs have a frozen core, and on our test molecules r²SCAN's 2p shifts of Al, Si, P and S were on average 6 to 7% larger than all-electron PySCF's, by up to 0.6 eV, and some metals' were off by as large a share or more. A small shift whose initial- and final-state parts nearly cancel can be off by a larger one. A member with unlike atoms of an element gives the sort that its note names. Unless the quantity names an element, that atom can be of another element from one member to the next, as the one that binds comes first. Outside metals each face has its own zero, its vacuum level, so a change of binding energy between faces includes that of their potentials, and spectra wouldn't show it as it stands. Members can differ in their site and coverage, and their own records have the known errors."], "members": [{"member": "Mo(110), with half a layer of O in threefold hollows (2×1)", "note": "1s of C in Ti(NMe2)4, bonded to 3 H and N; counted from free Ti(NMe2)4's C bonded to 3 H and N (the mean of 8 such atoms, at 290.83 eV in r²SCAN, which lie from 290.77 to 290.88); its sort is unchecked against measurements", "r²SCAN": -0.66, "RPBE": -0.77, "PBEsol": -0.62}, {"member": "Ru(0001), with a quarter layer of O in hcp hollows (2×2)", "note": "1s of C in Ti(NMe2)4, bonded to 3 H and N; counted from free Ti(NMe2)4's C bonded to 3 H and N (the mean of 8 such atoms, at 290.83 eV in r²SCAN, which lie from 290.77 to 290.88); its sort is unchecked against measurements", "r²SCAN": -0.39, "RPBE": -0.54, "PBEsol": -0.36}, {"member": "Ir(111), with a quarter layer of O in fcc hollows (2×2)", "note": "1s of C in Ti(NMe2)4, bonded to 3 H and N; counted from free Ti(NMe2)4's C bonded to 3 H and N (the mean of 8 such atoms, at 290.83 eV in r²SCAN, which lie from 290.77 to 290.88); its own record has a doubt; its sort is unchecked against measurements", "r²SCAN": -0.6, "RPBE": -0.69, "PBEsol": -0.52}], "agreement": {"all methods": {"on_each_member's_sign": {"agree": 3, "disagree": 0}, "on_each_pair's_order": {"agree": 2, "disagree": 0, "too_close_to_tell": 1}}, "RPBE against r²SCAN": {"on_each_member's_sign": {"agree": 3, "disagree": 0}, "on_each_pair's_order": {"agree": 2, "disagree": 0, "too_close_to_tell": 1}, "mean_difference": -0.117, "mean_absolute_difference_as_percent_of_the_mean_size": 21.2, "mean_absolute_difference_in_changes_between_members_as_percent_of_their_mean_size": 22.2}, "PBEsol against r²SCAN": {"on_each_member's_sign": {"agree": 3, "disagree": 0}, "on_each_pair's_order": {"agree": 2, "disagree": 0, "too_close_to_tell": 1}, "mean_difference": 0.05, "mean_absolute_difference_as_percent_of_the_mean_size": 9.1, "mean_absolute_difference_in_changes_between_members_as_percent_of_their_mean_size": 18.5}}}, {"quantity": "shift from the substrate's own line, of a surface atom that the species has changed, in eV", "methods_and_checks": ["Plane-wave PAW DFT in VASP 6.6.1, as the difference of total energies with and without a core hole, corrected on a surface for the hole's periodic images. Each functional takes the same structure, which r²SCAN+rVV10 in our DFT code relaxed, mostly from a learned potential's proposal. Each element's binding energies are tied to one measured line, so the functionals' agreement on their size shows little, and it's their changes between members that test them. The runs have a frozen core, and on our test molecules r²SCAN's 2p shifts of Al, Si, P and S were on average 6 to 7% larger than all-electron PySCF's, by up to 0.6 eV, and some metals' were off by as large a share or more. A small shift whose initial- and final-state parts nearly cancel can be off by a larger one. A member with unlike atoms of an element gives the sort that its note names. Unless the quantity names an element, that atom can be of another element from one member to the next, as the one that binds comes first. Outside metals each face has its own zero, its vacuum level, so a change of binding energy between faces includes that of their potentials, and spectra wouldn't show it as it stands. Members can differ in their site and coverage, and their own records have the known errors."], "members": [{"member": "Mo(110), with half a layer of O in threefold hollows (2×1)", "note": "3d5/2 of surface Mo bonded to O and 10 Mo, and to N of the species; its sort is unchecked against measurements", "r²SCAN": 0.31, "RPBE": 0.26, "PBEsol": 0.26}, {"member": "Ru(0001), with a quarter layer of O in hcp hollows (2×2)", "note": "3d5/2 of surface Ru bonded to O and 9 Ru, and to N of the species; its sort is unchecked against measurements", "r²SCAN": 0.18, "RPBE": 0.16, "PBEsol": 0.18}, {"member": "Ir(111), with a quarter layer of O in fcc hollows (2×2)", "note": "4f7/2 of surface Ir bonded to 9 Ir, and to N of the species; its own record has a doubt; its sort is unchecked against measurements", "r²SCAN": -0.36, "RPBE": -0.35, "PBEsol": -0.34}], "agreement": {"all methods": {"on_each_member's_sign": {"agree": 3, "disagree": 0}, "on_each_pair's_order": {"agree": 2, "disagree": 0, "too_close_to_tell": 1}}, "RPBE against r²SCAN": {"on_each_member's_sign": {"agree": 3, "disagree": 0}, "on_each_pair's_order": {"agree": 2, "disagree": 0, "too_close_to_tell": 1}, "mean_difference": -0.02, "mean_absolute_difference_as_percent_of_the_mean_size": 9.4, "mean_absolute_difference_in_changes_between_members_as_percent_of_their_mean_size": 9.0}, "PBEsol against r²SCAN": {"on_each_member's_sign": {"agree": 3, "disagree": 0}, "on_each_pair's_order": {"agree": 2, "disagree": 0, "too_close_to_tell": 1}, "mean_difference": -0.01, "mean_absolute_difference_as_percent_of_the_mean_size": 8.2, "mean_absolute_difference_in_changes_between_members_as_percent_of_their_mean_size": 10.4}}}]}